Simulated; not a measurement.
{"formula": "NdOCl", "space_group": "P4/nmm", "property": "point defect", "of": {"defect": "C on O's site"}, "method": {"name": "r²SCAN supercell at one k-point, searched from several starting structures in PBEsol, relaxed in VASP, given its energies by single points in our DFT code, corrected for its size, and set against HSE06's band edges", "program": "VASP 6.6.1 for the supercells' structures, with our DFT code for their energies, our DFT code for the band edges and the permittivity, and pydefect 0.10.1 for the correction", "known_error": "Twenty-four acceptors' levels were 0.26 eV from measured ones on average, and mostly too deep; formation energies were 0.5 eV off for Schottky and Frenkel pairs, nearly all in halides, and a like calculation of neutral oxygen vacancies was 0.8 eV off. All those tests but the oxygen vacancies' had VASP's energies for the supercells, and not our DFT code's. The cells weren't relaxed again in our DFT code, which would usually change the energies only slightly. A capture's relaxation and emission peak are more sensitive to that."}, "notes": ["Charges from +4 to −2 were calculated, in a supercell of 48 atoms whose images lie 10.6 Å apart. There, at one mean-value k-point, away from Γ, VASP relaxed 22 defect structures with PBEsol, and then, with r²SCAN, the best at each charge that the defect held. A relaxation stops, often at its first step in the second functional, once it is predicted to gain under 4 meV more in the first or 8 meV in the second, and that gain is counted. One that runs out of steps may have up to 50 meV left. The size correction (after Kumagai and Oba) uses a static permittivity of 10.1 to 15.4 by axis.", "Aligned by the mean electrostatic potential, HSE06's valence-band top lies 0.67 eV below r²SCAN's, and its conduction-band bottom 0.21 eV above r²SCAN's, whose gap is 5.19 eV with the supercell's settings. The 4f electrons of Nd are held in the core, so any band edge, level or trapping that they would bring is left out. Unless it is said below, a deep level stays put while those edges move, so its depth changes by that edge's shift.", "The competing phases have Nd only as trivalent, so a real phase with another valence could raise the defect's least cost.", "The remaining notes are on the crystal's structure and ground state.", "Nd is calculated as trivalent, with its 4f electrons held in the core, so their moment and levels are left out. Its PAW file is pslibrary's, regenerated with an added f projector that was set by agreement with VASP.", "The gap in r²SCAN is usually too narrow, but the 4f levels that are left out, above all Pr's and Tb's, can really lie inside a wide gap, and make the real one narrower still."], "values": {"host_band_gap_eV": 6.07, "stable_charges": [4, 3, 2, 1, 0, -1, -2], "further_charges_may_be_stable": true, "transition_levels": [{"charges": "+4/+3", "above_valence_band_eV": 2.15, "below_conduction_band_eV": 3.92}, {"charges": "+3/+2", "above_valence_band_eV": 2.35, "below_conduction_band_eV": 3.71}, {"charges": "+2/+1", "above_valence_band_eV": 2.95, "below_conduction_band_eV": 3.11}, {"charges": "+1/0", "above_valence_band_eV": 3.42, "below_conduction_band_eV": 2.64}, {"charges": "0/-1", "above_valence_band_eV": 3.45, "below_conduction_band_eV": 2.62}, {"charges": "-1/-2", "above_valence_band_eV": 3.98, "below_conduction_band_eV": 2.09}], "formation_energy_with_fermi_level_at_valence_band_top_eV": {"+4": -7.19, "+3": -5.05, "+2": -2.69, "+1": 0.26, "0": 3.68, "-1": 7.13, "-2": 11.11}, "formation_energy_with_fermi_level_in_mid_gap_eV": 3.29, "growth_for_these_energies": {"favours_the_defect": "most", "chemical_potentials_from_elements_at_0_K_eV": {"C": 0.0, "O": -5.79}, "in_equilibrium_with": ["elemental C", "solid Nd₄C₂Cl₅ (structure by analogy)", "solid Nd₃C₃Cl₂ (structure by analogy)"]}, "unpaired_electrons": {"+4": 0, "+3": 1, "+2": 0, "+1": 1, "0": 2, "-1": 1, "-2": 0}}, "structure": {"origin_choice": 2, "cell": {"a": 4.051, "c": 6.805}, "sites": [["Nd", "2c", 0.25, 0.25, 0.1739], ["O", "2a", 0.75, 0.25, 0], ["Cl", "2c", 0.25, 0.25, 0.6284]], "relaxed_in": "r²SCAN", "starting_structure": "a measured one from the Crystallography Open Database"}, "ground_state": {"method": "r²SCAN", "program": "our DFT code", "energy_above_hull_meV_per_atom": 0, "magnetic_order_without_4f_moments": "none"}, "notes_on_the_results": {"notes": ["The formation energies and levels are from single points in our DFT code with r²SCAN, at the same k-point, on the structures that VASP relaxed: the perfect cell's and the defect's at charges of +4, +3, +2, +1, 0, −1 and −2. The elements' energies are our DFT code's too, as the chemical potentials are. The structures, the spins, the orbitals that decide which states count and the relaxation that follows a capture are VASP's. So are r²SCAN's own gap and band edges above. Our DFT code holds the 4f electrons of Nd in the core too, with an f projector that was set by agreement with VASP.", "At a charge of −2, it has 4 Nd at 2.29 Å, where O had 4 Nd at 2.35 Å. At a charge of −1, with one unpaired electron and 59% of the atoms' spin on one C, it has 4 Nd at 2.31 to 2.38 Å, where O had 4 Nd at 2.35 Å. At a charge of 0, with two unpaired electrons and 63% of the atoms' spin on one C, it has 4 Nd at 2.44 Å and 4 O at 2.84 to 2.94 Å, where O had 4 Nd at 2.35 Å and 4 O at 2.86 Å. At a charge of +1, with one unpaired electron and 52% of the atoms' spin on one C, it has 1 O at 1.41 Å and 2 Nd at 2.42 Å, where O had 4 Nd at 2.35 Å (of which 2 Nd are now 2.63 Å away), and lies 0.5 Å off the site, and one O atom has moved 0.9 Å towards the defect's site. At a charge of +2, it has 1 O at 1.30 Å and 2 Nd at 2.44 Å, where O had 4 Nd at 2.35 Å (of which 2 Nd are now 2.86 Å away), and lies 0.7 Å off the site, and one O atom has moved 0.9 Å towards the defect's site.", "Cl₂ and O₂ are taken as no richer than at 1000 K and 1 bar, and all else is at 0 K. With the Fermi level less than 1.80 eV above the valence-band top, or less than 0.51 eV below the conduction-band bottom, its energy is below zero, so it would form until it had pushed the Fermi level back.", "The size correction reaches 2.5 eV, so the energy at a charge of +4 is less sure. The charges +3 and 0 are stable by 0.10 eV at most, which is within this method's error, so they may not all be stable. Its structure at a charge of +4 and +3 isn't described here, and may differ by bonds that are broken or made. No charge more positive than +4 was calculated, though it may reach one, so a level may be missing, and the formation energy too high. Each charge's spin was chosen at a k-point that splits degenerate levels, and in PBEsol unless another came close there, so a higher one may be the true one. Only the nearest neighbours are listed, so longer bonds may be left out. HSE06 often makes so wide a gap too narrow, by a few tenths of an eV or, in the widest, by over 2 eV, so levels may lie further from one edge or both than is given, and one just inside the true gap may be missed. The edges' error also passes into the formation energies of charged states, and of those with a shallow or localised carrier.", "With two or more holes, this defect may have a lower structure than the search found, since the atoms around it can then bond or move in more ways than were tried. So the values that this is likeliest to change aren't given, and the others are for the structures that were found."]}, "run_times": {"this_property": ["Our DFT code, r²SCAN single point (6 atoms, 96 k-points): 6 s on 4 vCPUs (AMD EPYC).", "Our DFT code, HSE06 single point with band energies (6 atoms, 75 k-points, bands at 5 k-points): 35 s on 16 vCPUs (AMD EPYC).", "Our DFT code, r²SCAN single point with band energies (6 atoms, 245 k-points, bands at 4 k-points): 8 s on 4 vCPUs (AMD EPYC).", "Our DFT code, r²SCAN DFPT Γ-point phonons, permittivity and Born charges with their ground state (6 atoms, 96 k-points, 384-point k-mesh for the field's response in a reduced basis, 864-point k-mesh for the sum of the electric susceptibility): 1.7 min on 4 vCPUs (Intel Xeon 6975P-C).", "pydefect, finite-size charge corrections, 25 runs: 2 to 3 s each on 4 vCPUs, summing to 54 s.", "Our DFT code, r²SCAN single point, 8 runs (48 atoms, 1 k-point): from 9 s (charged cell) to 28 s (spin-polarised, charged cell) on 16 vCPUs (Intel Xeon), summing to 2.0 min.", "Its runs, timed or not, include those on the perfect crystal, and any on an element, but not those behind its hull of competing phases."]}}